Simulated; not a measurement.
{"material": "amorphous Zr₅₇Hf₃₁Sr₁₂ oxide", "family": "amorphous high-κ oxides", "design": {"base": "Zr", "second": "Hf", "second_percent": 31, "third": "Sr", "third_percent": 12, "fourth": null, "fourth_percent": 0, "nitrogen": 0}, "nominal_atomic_percent": {"Hf": 10.76, "O": 65.28, "Sr": 4.17, "Zr": 19.79}, "method": "One cell of this glass, which learned potentials quenched from the melt and DFT then relaxed. One cell's values scatter about the glass's. Springs kept the hot anions from pairing. So fast a quench leaves more disorder than a real glass has, and the composition may really crystallise or unmix. VASP then calculated the cells in r²SCAN+rVV10 at one k-point, without spin. A cell counts as relaxed if no force is over 0.15 eV/Å. A learned potential proposes how the ions follow a strain or a field, and directions in which it slides are pinned. That can leave one cell's modulus a fifth too high. The moduli are Voigt's averages, an upper bound. Neighbours are counted within 1.32 times the cation's usual distance to its three nearest anions, and their means are over the cations. The mean bond length averages each kind of bond's median. The formation energy is from the elements' crystals and molecules, whose runs had their own cutoff and k-meshes, with no correction. The electrons' responses are plain r²SCAN's. The spectrum is of independent electrons on a finer mesh, with the empty bands raised by HSE06's shift. Tauc's line is fitted where α is 30,000 to 200,000 per cm, and no gap is given where it ends well below the cells' lowest transitions. The index is at 633 nm, from ε∞ in a finite field, with that spectrum's dispersion.", "check_against_measurements": {"summary": "Against measurements on dense films and bulk glasses of oxides and oxynitrides, this method's mean error, and its root-mean-square error in a change, were: density 1% low and 5% (45 cases); Young's modulus 18% low and 21% (29 cases); index 1% high and 3% (34 cases); dielectric constant κ 3% low and 37% (76 cases); Tauc gap 13% low and 23% (31 cases, and 1 with no value). Over amorphous materials of all sorts, they were 1% high and 2% for 50 bond lengths, and 1% high and 13% for 53 coordination numbers. No formation energy or thermal conductivity was compared.", "properties": {"density": {"bar": "met", "least_change_taken_as_resolved": "12%"}, "Young's modulus": {"bar": "missed, with an error in a change of 21% (23% among films), against a bar of 11% and 64% for predicting no change", "least_change_taken_as_resolved": "26%"}, "refractive index": {"bar": "missed, with an error in a change of 4.1% among films, against a bar of 3.5% and 19% for predicting no change", "least_change_taken_as_resolved": "7%"}, "dielectric constant κ": {"bar": "missed, with an error in a change of 37% (45% among films), against a bar of 15% and 90% for predicting no change", "least_change_taken_as_resolved": "57%"}, "Tauc gap": {"bar": "missed, with an error in a change of 23%, against a bar of 9% and 39% for predicting no change", "least_change_taken_as_resolved": "26%"}, "mean bond length": {"bar": "missed, with an error in a change of 2.7% among films, against a bar of 2% and 22% for predicting no change", "least_change_taken_as_resolved": "4%"}, "mean coordination number": {"bar": "missed, with an error in a change of 13% (15% among films), against a bar of 10% and 69% for predicting no change", "least_change_taken_as_resolved": "17%"}}}, "known_limit": "In the comparison with measurements, five of nine films with much La or Zr had a calculated κ of 1.6 to 1.8 times the measured one, though two of LaLuO₃ had a third too little. So a rise in κ that comes from adding either may not be real.", "atoms_in_the_cell": {"Hf": 11, "O": 66, "Sr": 4, "Zr": 20}, "density_g_per_cm3": 6.543, "youngs_modulus_gpa": 114.223, "mean_coordination": 6.543, "mean_bond_length_angstrom": 2.186, "formation_energy_ev_per_atom": -3.658, "static_dielectric_constant": 20.556, "refractive_index": 2.094, "tauc_gap_ev": 5.327, "bulk_modulus_gpa": 104.659, "shear_modulus_gpa": 43.328, "electronic_dielectric_constant": 4.247, "hse06_gap_between_levels_at_gamma_ev": 5.155, "failures": [], "structure_from_the_learned_potential": {"cubic_cell_side_angstrom": 11.035, "positions_angstrom": {"Hf": [[7.874, 6.097, 5.005], [6.413, 5.086, 1.886], [9.593, 0.239, 7.961], [7.05, 0.619, 5.508], [4.95, 6.47, 6.452], [2.805, 7.993, 1.093], [6.385, 8.604, 10.934], [3.056, 7.638, 8.937], [8.834, 3.51, 3.636], [0.491, 6.09, 9.518], [0.582, 2.751, 7.117]], "O": [[0.285, 2.479, 5.145], [8.354, 5.487, 2.952], [1.915, 7.613, 3.134], [4.048, 7.572, 5.021], [1.484, 7.662, 10.574], [6.853, 7.17, 6.42], [3.309, 3.061, 9.873], [8.22, 5.196, 8.044], [1.816, 9.72, 1.518], [10.645, 3.95, 2.719], [2.602, 2.813, 7.375], [5.883, 10.068, 1.267], [10.8, 9.853, 8.64], [4.888, 0.697, 9.38], [9.22, 4.56, 5.365], [7.142, 1.687, 0.426], [8.393, 10.579, 4.499], [1.696, 5.062, 3.824], [0.933, 0.977, 7.998], [1.239, 7.723, 7.992], [5.237, 5.05, 8.171], [1.993, 2.975, 1.631], [9.414, 7.071, 6.138], [5.866, 0.528, 3.777], [4.24, 8.227, 10.642], [6.755, 7.035, 1.313], [8.448, 2.137, 5.194], [9.736, 2.433, 7.72], [8.358, 8.903, 0.624], [3.387, 2.378, 4.29], [4.359, 7.528, 2.246], [0.72, 4.668, 7.973], [8.231, 7.976, 3.935], [6.825, 3.308, 3.004], [7.567, 0.859, 7.482], [8.997, 0.664, 9.825], [7.819, 4.601, 0.355], [10.524, 7.192, 1.686], [2.244, 10.472, 5.514], [1.044, 0.96, 3.097], [10.489, 10.896, 6.073], [9.274, 1.759, 2.672], [9.874, 7.128, 9.299], [0.554, 8.584, 5.529], [7.084, 3.024, 8.905], [3.999, 4.934, 5.345], [5.599, 2.078, 5.748], [8.657, 9.365, 7.205], [2.71, 5.623, 9.805], [4.753, 8.056, 7.85], [0.104, 4.897, 0.036], [1.973, 0.675, 10.695], [5.276, 4.817, 0.115], [6.996, 7.083, 9.542], [6.709, 4.485, 5.796], [4.426, 4.421, 2.551], [3.43, 10.601, 3.284], [2.88, 9.735, 8.53], [5.574, 10.234, 5.971], [5.969, 5.939, 3.865], [4.252, 1.731, 1.297], [3.068, 6.241, 7.333], [6.584, 9.88, 9.335], [10.62, 9.842, 3.512], [3.797, 0.572, 7.155], [2.52, 5.835, 1.379]], "Sr": [[10.722, 9.402, 10.946], [0.819, 6.26, 5.982], [9.475, 2.755, 0.293], [5.697, 8.911, 3.666]], "Zr": [[8.372, 7.43, 8.002], [10.185, 0.726, 4.115], [8.603, 7.503, 2.01], [6.823, 4.991, 9.668], [3.435, 4.119, 0.604], [3.329, 4.456, 8.267], [4.958, 10.079, 7.944], [5.958, 0.927, 1.81], [8.022, 3.411, 7.048], [3.576, 6.22, 3.562], [1.575, 3.033, 3.63], [1.186, 9.713, 7.24], [2.476, 0.74, 1.551], [0.545, 5.546, 1.914], [9.541, 9.009, 5.34], [1.607, 9.52, 3.77], [3.959, 0.573, 5.111], [6.945, 1.04, 9.579], [5.273, 3.647, 4.515], [2.911, 1.232, 8.95]]}}, "structure_relaxed_by_dft": {"cubic_cell_side_angstrom": 10.965, "positions_angstrom": {"Hf": [[7.853, 6.058, 4.994], [6.366, 5.074, 1.878], [9.556, 0.245, 7.93], [7.017, 0.597, 5.498], [4.914, 6.44, 6.403], [2.778, 7.939, 1.082], [6.328, 8.576, 10.896], [3.038, 7.576, 8.888], [8.781, 3.484, 3.614], [0.475, 6.074, 9.446], [0.566, 2.726, 7.061]], "O": [[0.257, 2.441, 5.097], [8.303, 5.443, 2.945], [1.886, 7.542, 3.084], [4.01, 7.551, 4.98], [1.464, 7.629, 10.501], [6.813, 7.133, 6.388], [3.271, 3.027, 9.771], [8.15, 5.181, 7.977], [1.802, 9.661, 1.519], [10.575, 3.889, 2.682], [2.574, 2.749, 7.269], [5.871, 10.097, 1.248], [10.709, 9.728, 8.566], [4.857, 0.663, 9.367], [9.231, 4.539, 5.334], [7.143, 1.754, 0.412], [8.309, 10.494, 4.419], [1.673, 5.019, 3.809], [0.874, 0.952, 7.974], [1.204, 7.623, 7.945], [5.198, 4.997, 8.086], [1.976, 2.936, 1.608], [9.359, 7.038, 6.133], [5.824, 0.557, 3.785], [4.218, 8.207, 10.573], [6.704, 7.031, 1.328], [8.417, 2.102, 5.161], [9.671, 2.432, 7.721], [8.31, 8.897, 0.638], [3.363, 2.347, 4.246], [4.35, 7.478, 2.218], [0.739, 4.613, 7.925], [8.176, 7.912, 3.927], [6.772, 3.249, 2.954], [7.533, 0.881, 7.461], [8.975, 0.611, 9.808], [7.787, 4.616, 0.363], [10.472, 7.159, 1.65], [2.205, 10.429, 5.473], [1.022, 0.93, 3.051], [10.414, 10.819, 6.022], [9.17, 1.726, 2.616], [9.773, 7.083, 9.281], [0.558, 8.498, 5.47], [7.042, 3.003, 8.874], [3.964, 4.884, 5.331], [5.576, 2.061, 5.757], [8.547, 9.351, 7.131], [2.702, 5.586, 9.733], [4.742, 7.985, 7.82], [0.139, 4.853, 0.035], [1.925, 0.646, 10.638], [5.238, 4.815, 0.117], [6.923, 7.055, 9.509], [6.71, 4.431, 5.712], [4.399, 4.386, 2.536], [3.423, 10.52, 3.255], [2.847, 9.66, 8.482], [5.546, 10.145, 5.939], [5.925, 5.902, 3.853], [4.261, 1.774, 1.27], [3.039, 6.214, 7.265], [6.586, 9.8, 9.265], [10.524, 9.745, 3.455], [3.782, 0.544, 7.13], [2.516, 5.789, 1.369]], "Sr": [[10.661, 9.458, 10.907], [0.76, 6.177, 5.924], [9.471, 2.759, 0.278], [5.692, 8.873, 3.625]], "Zr": [[8.289, 7.434, 7.979], [10.091, 0.705, 4.06], [8.568, 7.485, 1.989], [6.765, 4.97, 9.605], [3.411, 4.074, 0.571], [3.276, 4.413, 8.156], [4.95, 9.994, 7.909], [5.986, 1.032, 1.835], [7.957, 3.374, 7.024], [3.554, 6.177, 3.532], [1.546, 3.0, 3.601], [1.174, 9.616, 7.183], [2.5, 0.734, 1.553], [0.551, 5.517, 1.908], [9.472, 8.953, 5.295], [1.586, 9.453, 3.737], [3.942, 0.56, 5.095], [6.906, 1.019, 9.547], [5.228, 3.602, 4.477], [2.875, 1.187, 8.895]]}}, "run_times": ["melt and quench on the learned potential PET-MAD-S 1.6 (with VASP's single points, to correct its pressure), 6 runs (100 to 101 atoms): 5,103 to 11,406 s each on 4 vCPUs (AMD EPYC).", "r²SCAN+rVV10 relaxation in VASP, 6 runs (100 to 101 atoms): 336 to 1,282 s each on 16 vCPUs (AMD EPYC).", "r²SCAN response to a field in VASP, 4 runs (100 to 101 atoms): 1,116 to 3,236 s each on 16 vCPUs (AMD EPYC, Intel Xeon).", "r²SCAN+rVV10 force constants in VASP, 4 runs (100 to 101 atoms): 520 to 1,169 s each on 16 vCPUs (AMD EPYC, Intel Xeon).", "r²SCAN+rVV10 elastic constants in VASP, 6 runs (100 to 101 atoms): 940 to 1,561 s each on 16 vCPUs (AMD EPYC).", "HSE06 levels in VASP, 4 runs (100 to 101 atoms): 239 to 316 s each on 16 vCPUs (AMD EPYC).", "r²SCAN optical spectrum in VASP, 4 runs (100 to 101 atoms): 632 to 1,323 s each on 16 vCPUs (AMD EPYC)."]}